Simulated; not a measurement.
{"formula": "ZnAl2S4", "space_group": "Fd-3m", "property": "band gap", "method": {"name": "HSE06, without phonons or spin–orbit coupling, but for the values that name the coupling", "program": "dft", "known_error": "In our tests on 150 semiconductors to which it gave 1 to 4 eV, HSE06 missed the measured gap by 0.3 eV on average, and was up to about 1 eV too narrow in ionic ones."}, "notes": ["HSE06's band edges were sought on its k-mesh, at points where the ground state's bands lie at or near their edges, and where its own levels pointed to a narrower gap. So a place that symmetry doesn't fix is usually taken from those bands, and is only rough.", "Coordinates of k are in the reciprocal axes of the conventional cell."], "structure": {"origin_choice": 2, "cell": {"a": 10.016}, "sites": [["Zn", "8a", 0.125, 0.125, 0.125], ["Al", "16d", 0.5, 0.5, 0.5], ["S", "32e", 0.2593, 0.2593, 0.2593]], "relaxed_in": "r²SCAN", "starting_structure": "a measured one from the Crystallography Open Database"}, "values": {"band_gap_eV": 3.43, "gap_type": "indirect, but nearly direct", "valence_top_at": "near k = (0.33, 0.33, 0)", "conduction_bottom_at": "Γ", "least_direct_gap_eV": 3.46, "least_direct_gap_at": "Γ", "band_gap_with_spin_orbit_eV": 3.41}, "measured": ["Measured: band gap 3.42 eV (spinel).", "Measured: band gap 3.5 eV (single crystal, 300 K, optical absorption edge)."], "ground_state": {"method": "r²SCAN", "program": "dft", "energy_above_hull_meV_per_atom": 0, "band_gap_eV": 2.92, "magnetic_order": "none"}, "notes_on_the_results": {"notes": ["At their nearest, the two edges' k-points lie 0.30 Å⁻¹ apart.", "The gap with spin–orbit coupling is HSE06's, less the 0.02 eV that the coupling takes from the gap in r²SCAN on this structure."]}, "run_times": {"this_property": ["HSE06 single point with band energies (14 atoms, 4×4×4 k-mesh, bands at 1 k-point): 22 s on 16 vCPUs (AMD EPYC).", "r²SCAN+SOC single point with band energies (14 atoms, 4×4×4 k-mesh, with a search for the band edges): 28 s on 16 vCPUs (AMD EPYC).", "Together these used 13 vCPU-minutes.", "Of these, the runs added for a study of the band edges with spin–orbit coupling used 7.5 vCPU-minutes."]}}